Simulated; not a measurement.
{"formula": "YAuOSe", "space_group": "P4/nmm", "property": "relaxed structure and formation energy", "method": {"name": "r²SCAN", "program": "dft", "known_error": "On compounds other than oxides and halides in our tests, it missed measured formation enthalpies by 0.06 eV per atom and volumes by 1.6% on average. Its competing phases and elements may have used any of our builds. Put on one zero, their energies agreed within 0.13 meV per atom in nine of ten, but about one magnetic run in fifty ended in another state."}, "notes": ["The values with spin–orbit coupling rest on a further run, with no atom moved. All the others leave it out.", "The hull is built from a list of measured and predicted phases of these elements, in the same method. Most of those were relaxed by a learned potential and then loosely by DFT, which in a few left the potential's cell as it was.", "In our tests the cohesive energies of 22 transition metals missed by 0.4 eV per atom on average, and a compound carries its elements' errors in proportion.", "Our list of phases has no other structure of this formula, so none was compared."], "caution": "Some of these results are doubtful; see the notes after them.", "values": {"formation_energy_eV_per_atom": -2.009, "energy_above_hull_meV_per_atom": 162, "cohesive_energy_eV_per_atom": 5.24, "band_gap_eV": 0.78, "gap_is_direct": true, "least_direct_gap_eV": 0.78, "density_g_per_cm3": 8.63, "volume_Å3_per_atom": 18.32, "magnetic_order": "none", "formation_energy_with_spin_orbit_eV_per_atom": -2.0, "band_gap_with_spin_orbit_eV": 0.69, "least_direct_gap_with_spin_orbit_eV": 0.69, "dimensions_of_bonding": 3, "is_polar": false, "nearest_neighbours_Å": {"Y–O": 2.25, "Au–Au": 2.77, "Au–Se": 2.85}, "neighbours": {"Y": "4 O at 2.25 Å and 4 Se at 3.20 Å [1 more Se at 3.82 Å]", "Au": "4 Au at 2.77 Å and 4 Se at 2.85 Å", "O": "4 Y at 2.25 Å", "Se": "4 Au at 2.85 Å and 4 Y at 3.20 Å"}, "shortest_distances_of_other_pairs_Å": {"Y–Y": 3.54}, "lowest_mixture_of_other_formulas": [{"formula": "Y2O2Se", "space_group": "P-3m1", "share_of_atoms": 0.625, "formation_energy_eV_per_atom": -3.421, "structure_is_from": "the Materials Project"}, {"formula": "AuSe", "space_group": "C2/m", "share_of_atoms": 0.25, "formation_energy_eV_per_atom": -0.132, "structure_is_from": "the Materials Project"}, {"formula": "Au", "share_of_atoms": 0.125}], "energy_above_that_mixture_meV_per_atom": 162}, "structure": {"origin_choice": 2, "cell": {"a": 3.916, "c": 9.56}, "sites": [["Y", "2c", 0.25, 0.25, 0.3843], ["Au", "2a", 0.75, 0.25, 0], ["O", "2b", 0.75, 0.25, 0.5], ["Se", "2c", 0.25, 0.25, 0.7837]], "relaxed_in": "r²SCAN", "before_relaxation": {"source": "a guess, made by putting other elements into a known structure and scaling its cell", "space_group": "P4/nmm", "origin_choice": 2, "cell": {"a": 3.983, "c": 8.899}, "sites": [["Y", "2c", 0.25, 0.25, 0.3701], ["Au", "2a", 0.75, 0.25, 0], ["O", "2b", 0.75, 0.25, 0.5], ["Se", "2c", 0.25, 0.25, 0.8169]]}}, "notes_on_the_results": {"notes": ["DFT reaches this structure both by itself and after a learned potential has taken the relaxation's first steps. Its relaxation looked for no distortion of lower symmetry, except any that an order of spins or orbitals brings. A separate calculation of its harmonic phonons, in the same method, gave an imaginary mode. That may mean that the crystal would distort at 0 K. These values are for the structure as given.", "Through its 4 O and 4 Se, Y shares faces with 4 Y, edges with 4 Y and 4 Au, and corners with 4 Y and 8 Au. Through its 4 Se, Au shares edges with 4 Y and 4 Au, and corners with 8 Y and 4 Au (Au–Se–Au 87°).", "The formation energy is relative to hcp Y (ferromagnetic in r²SCAN, unlike the real metal; the moments lower that metal by about 40 meV per Y atom), fcc Au, O₂ molecules and trigonal Se.", "No moments survive from a start with parallel spins.", "The band gap is direct, at Γ.", "In our tests on compounds of Rh, Ir, Pd, Pt or Au with oxygen or a halogen, so narrow a gap in r²SCAN was typically 45 to 65% narrower than HSE06's, which may itself be too wide."]}, "run_times": {"relaxation_and_ground_state": ["The learned potential PET-MAD, first guess at the structure, which DFT may not use (8 atoms): 12 s on 4 vCPUs (AMD EPYC).", "r²SCAN single point, 5 runs (8 atoms): from 8 s (100 k-points) to 15 s (256 k-points) on 4 vCPUs (AMD EPYC), summing to 63 s.", "r²SCAN relaxation, 3 runs (8 atoms): from 10 s (64 k-points, 2 steps) to 21 s (128 k-points, 6 steps) on 4 vCPUs (AMD EPYC), summing to 46 s.", "r²SCAN single point with band energies, 2 runs (8 atoms, 144 k-points): 13 s (bands at 3 k-points) and 20 s (bands at 104 k-points) on 4 vCPUs (AMD EPYC).", "r²SCAN+SOC single point with band energies (8 atoms, 100 k-points, bands at 10 k-points): 19 s on 4 vCPUs (AMD EPYC).", "Together these used 12 vCPU-minutes."]}}